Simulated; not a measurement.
{"formula": "Ca2RhIr3", "space_group": "R-3m", "property": "magnetic ordering temperature, exchange couplings and magnons", "method": {"name": "r²SCAN linear response, with a classical Monte Carlo", "program": "The DFT code and UppASD 6.0.2"}, "notes": ["The spins are turned slightly, with all the electrons free to relax, and the energy is mapped on E = −Σ J e·e over pairs of unit vectors, so a positive J favours parallel spins.", "The Curie–Weiss temperature is much rougher than an ordering temperature, and can have the wrong sign where couplings compete.", "A coupling's neighbours are the number of such pairs that an atom of its first site has, on average.", "The values leave out spin–orbit coupling."], "caution": "Some of these results are doubtful; see the notes after them.", "values": {"neel_temperature_K": 54, "mean_field_temperature_K": 67, "curie_weiss_temperature_K": 62, "model_keeps_the_order": true, "magnon_bandwidth_meV": 239, "fastest_magnon_speed_km_per_s": null, "slowest_magnon_speed_km_per_s": null, "mean_spins_with_what_they_induce_μB": {"Ir": 0.2}, "chief_couplings": [{"pair": "Ir–Ir", "distance_Å": 2.64, "neighbours": 4, "spins": "parallel", "J_meV": 2.25}, {"pair": "Ir–Ir", "distance_Å": 4.57, "neighbours": 4, "spins": "parallel", "J_meV": -0.18}, {"pair": "Ir–Ir", "distance_Å": 4.66, "neighbours": 4, "spins": "opposed", "J_meV": -0.2}, {"pair": "Ir–Ir", "distance_Å": 5.28, "neighbours": 4, "spins": "parallel", "J_meV": 1.14}, {"pair": "Ir–Ir", "distance_Å": 5.28, "neighbours": 2, "spins": "parallel", "J_meV": 0.32}, {"pair": "Ir–Ir", "distance_Å": 5.36, "neighbours": 2, "spins": "opposed", "J_meV": 0.35}, {"pair": "Ir–Ir", "distance_Å": 5.36, "neighbours": 4, "spins": "opposed", "J_meV": -0.05}, {"pair": "Ir–Ir", "distance_Å": 7.92, "neighbours": 4, "spins": "parallel", "J_meV": 0.52}]}, "structure": {"cell": {"a": 5.279, "c": 13.226}, "sites": [["Ca", "6c", 0, 0, 0.3759], ["Rh", "3a", 0, 0, 0], ["Ir", "9d", 0.5, 0, 0.5]], "relaxed_in": "r²SCAN", "starting_structure": "a calculated one from the Alexandria database"}, "ground_state": {"method": "r²SCAN", "program": "dft", "energy_above_hull_meV_per_atom": 8, "magnetic_order": "antiferromagnetic", "kind_of_order_is_decided_in_this_method": false}, "notes_on_the_results": {"notes": ["No d or f shell in it has a moment of over 0.25 μB, so the model takes the atoms with the largest moments for its spins. Such moments needn't act as rigid spins, so its temperatures may be far off.", "In this calculation it is a metal.", "All of one atom's couplings add up to: Ir +17.3 meV. In such a sum each counts as positive where it favours this order. The model fades them out between 12 and 24 Å, and each sum is of the faded ones, though the chief couplings are given whole. In the model, parallel spins lie 0.63 meV per spin above this order, with the structure held.", "In the model this order is stable against every small turn, so no spiral, canting or other order lies lower.", "Moments this small change their size as they turn, which the model leaves out, so the temperatures may be wrong by a factor of two or more.", "The magnons are from linear spin-wave theory without anisotropy. The higher magnons would be broadened by the electrons' spin flips. The model holds these small moments at a fixed size, so its magnons may be far off.", "The response is on a k-mesh of 500 points, with a smearing of 0.1 eV.", "A metal's distant couplings converge slowly. In our test on 142 metals of up to 16 atoms, by the force theorem, a k-mesh 1.5 times as fine, with the couplings faded out by 36 Å, changed the mean-field temperature by a median 1%. It changed those stiffnesses and magnon speeds that we would give as values by a median 3%, and one in ten by over 14%, and it reversed the order's stability against small turns in 9 of the metals.", "With all its spins parallel, the crystal lies 1.6 meV per spin above this order in r²SCAN, which is far more than in the model. The long magnons' speed rests on that energy, so the model's, 11 to 17 km/s, isn't given as a value.", "The remaining notes are on the crystal's structure and ground state.", "The magnetic order is undecided, since the lowest states are too close to rank with confidence. DFT often gives a metal weak moments that the real one lacks, so this one's may not be real.", "Spin–orbit coupling takes the ground state's density of states at the Fermi level from 0.72 to 0.88 per eV per atom. So large a change may come from a sharp peak, and is then unreliable.", "The moments vanish in a run with spin–orbit coupling, so the magnetic order that is given may exist only without it."]}, "run_times": {"this_property": ["r²SCAN single point (12 atoms, 75 k-points, spin-polarised, light settings): 10 s on 4 vCPUs (AMD EPYC).", "r²SCAN single point with exchange couplings (12 atoms, 500 k-points, spin-polarised): 4.8 min on 16 vCPUs (Intel Xeon).", "UppASD, classical Heisenberg Monte Carlo temperature scan with the model's ground state and spin waves (6 spins and 4,914 couplings per cell, supercells of some thousands of spins): 4.9 min on 4 vCPUs (AMD EPYC).", "Together these used 96 vCPU-minutes."]}}